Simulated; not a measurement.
{"formula": "Rb2AgPbF6", "space_group": "I4/m", "property": "relaxed structure and formation energy", "method": {"name": "r²SCAN", "program": "dft", "known_error": "On oxides and halides in our tests, it missed measured formation enthalpies by 0.07 eV per atom and volumes by 1% on average. Its competing phases and elements may have used any of our builds. Put on one zero, their energies agreed within 0.13 meV per atom in nine of ten, but about one magnetic run in fifty ended in another state."}, "notes": ["A learned potential took the relaxation's first steps, and DFT finished it. No distortion of lower symmetry was looked for, except any that an order of spins or orbitals brings, so the crystal may be unstable against one.", "The values with spin–orbit coupling rest on a further run, with no atom moved. All the others leave it out. In our tests on four compounds of Pb, formation energies lay 0.12 eV per atom below measured enthalpies on average without the coupling, and 0.03 below with it.", "The hull is built from a list of measured and predicted phases of these elements, in the same method. Most of those were relaxed by a learned potential and then loosely by DFT, which in a few left the potential's cell as it was.", "In our tests the cohesive energies of 22 transition metals missed by 0.4 eV per atom on average, and a compound carries its elements' errors in proportion.", "Without spin–orbit coupling, which lowers free atoms of Tl, Pb, Bi and Po, the cohesive energy is too high.", "The states at the Fermi level are averaged over about 0.1 eV.", "A label such as F1 counts that element's sites, in the structure's order.", "The formation energy is relative to bcc Rb, fcc Ag, fcc Pb and F₂ molecules.", "Our list of phases has no other structure of this formula, so none was compared."], "caution": "Some of these results are doubtful; see the notes after them.", "structure": {"cell": {"a": 6.365, "c": 9.181}, "sites": [["Rb", "4d", 0, 0.5, 0.25], ["Ag", "2a", 0, 0, 0], ["Pb", "2b", 0, 0, 0.5], ["F", "4e", 0, 0, 0.2495], ["F", "8h", 0.2017, 0.2966, 0]], "relaxed_in": "r²SCAN", "before_relaxation": {"source": "a calculated one from the Open Quantum Materials Database", "space_group": "I4/m", "cell": {"a": 6.25, "c": 9.102}, "sites": [["Rb", "4d", 0, 0.5, 0.25], ["Ag", "2a", 0, 0, 0], ["Pb", "2b", 0, 0, 0.5], ["F", "4e", 0, 0, 0.2493], ["F", "8h", 0.1908, 0.3065, 0]]}}, "values": {"formation_energy_eV_per_atom": -2.365, "energy_above_hull_meV_per_atom": 26, "cohesive_energy_eV_per_atom": 3.61, "band_gap_eV": 0.0, "states_at_fermi_level_per_eV_per_atom": 0.16, "unenhanced_sommerfeld_coefficient_mJ_per_K2_per_mol_of_atoms": 0.38, "density_g_per_cm3": 5.36, "volume_Å3_per_atom": 18.6, "magnetic_order": "none", "formation_energy_with_spin_orbit_eV_per_atom": -2.331, "band_gap_with_spin_orbit_eV": 0.0, "states_at_fermi_level_with_spin_orbit_per_eV_per_atom": 0.16, "dimensions_of_bonding": 3, "is_polar": false, "nearest_neighbours_Å": {"Ag–F": 2.28, "Pb–F": 2.3, "Rb–F": 2.93}, "neighbours": {"Rb": "12 F (4 at 2.93, 4 at 3.18 and 4 at 3.53 Å) [distorted RbF₁₂ cuboctahedron]", "Ag": "6 F (4 at 2.28 and 2 at 2.29 Å) [AgF₆ octahedron]", "Pb": "6 F at 2.30 Å [PbF₆ octahedron]", "F1": "1 Ag at 2.29 Å, 1 Pb at 2.30 Å (Ag–F–Pb 180°) and 4 Rb at 3.18 Å", "F2": "1 Ag at 2.28 Å, 1 Pb at 2.30 Å (Ag–F–Pb 158°) and 4 Rb (2 at 2.93 and 2 at 3.53 Å)"}, "shortest_distances_of_other_pairs_Å": {"Rb–Ag": 3.92, "Rb–Pb": 3.92}, "lowest_mixture_of_other_formulas": [{"formula": "Rb2PbF6", "space_group": "P-3m1", "share_of_atoms": 0.45, "formation_energy_eV_per_atom": -2.636, "structure_is_by_analogy": true}, {"formula": "Rb2PbF5", "space_group": "Pmc2_1", "share_of_atoms": 0.4, "formation_energy_eV_per_atom": -2.694, "structure_is_by_analogy": true}, {"formula": "Ag2F", "space_group": "P-3m1", "share_of_atoms": 0.15, "formation_energy_eV_per_atom": -0.847, "structure_is_from": "the Materials Project"}], "energy_above_that_mixture_meV_per_atom": 26}, "notes_on_the_results": {"notes": ["Through its 6 F, Ag shares corners with 6 Pb. Through its 6 F, Pb shares corners with 6 Ag. That count leaves out Rb.", "No lower state came from starting with parallel or opposed spins.", "In our runs, under 1% of the halogen-rich crystals that began from a measured structure were metals without moments. So the real crystal may distort, split its valences or take moments, and have a gap, though HSE06 seldom opened one in such a metal's own structure."]}, "run_times": {"relaxation_and_ground_state": ["The learned potential PET-MAD, first guess at the structure, which DFT may not use (10 atoms): 8 s on 4 vCPUs (AMD EPYC).", "r²SCAN single point, 7 runs (10 atoms): from 8 s (5×5×5 k-mesh, light settings) to 35 s (8×8×8 k-mesh) on 4 vCPUs (Intel Xeon), summing to 1.9 min.", "r²SCAN single point, 2 runs (20 atoms, 64 k-points, spin-polarised, light settings): 11 s each on 16 vCPUs (Intel Xeon).", "r²SCAN relaxation (10 atoms, 6×6×6 k-mesh, 5 steps): 6 s on 16 vCPUs (Intel Xeon).", "r²SCAN single point with band energies (10 atoms, 6×6×6 k-mesh, bands at 168 k-points): 12 s on 16 vCPUs (Intel Xeon).", "r²SCAN single point with density of states (10 atoms, 5×5×5 k-mesh, 10×10×10 k-mesh for the density of states): 12 s on 16 vCPUs (Intel Xeon).", "r²SCAN+SOC single point with density of states (10 atoms, 5×5×5 k-mesh, 10×10×10 k-mesh for the density of states): 25 s on 16 vCPUs (Intel Xeon).", "Together these used 29 vCPU-minutes."]}}